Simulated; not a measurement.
{"formula": "BeCN2", "space_group": "I-4m2", "property": "point defect", "of": {"defect": "Li on Be's site"}, "method": {"name": "r²SCAN supercell at one k-point, searched from several starting structures in PBEsol, corrected for its size, and set against HSE06's band edges", "program": "VASP 6.6.1, with our DFT code for the band edges and the permittivity, and pydefect 0.10.1 for the correction", "known_error": "Twenty-four acceptors' levels were 0.26 eV from measured ones on average, and mostly too deep, and localised holes were up to 0.8 eV too deep; formation energies were 0.5 eV off for Schottky and Frenkel pairs, nearly all in halides, and a like calculation of neutral oxygen vacancies was 0.8 eV off."}, "notes": ["Charges from +1 to −1 were calculated, in a supercell of 80 atoms whose images lie 9.5 Å apart. There, at one mean-value k-point, away from Γ, VASP relaxed seven defect structures with PBEsol, and then, with r²SCAN, the best at each charge that the defect held. A relaxation stops, often at its first step in the second functional, once it is predicted to gain under 4 meV more in the first or 8 meV in the second, and that gain is counted. One that runs out of steps may have up to 50 meV left. The size correction (after Kumagai and Oba) uses a static permittivity of 4.4 to 10.4 by axis.", "The remaining notes are on the crystal's structure and ground state.", "The gap in r²SCAN is typically 20 to 30% too narrow, by our tests."], "caution": "Some of these results are doubtful; see the notes after them.", "values": {"host_band_gap_eV": 5.01, "stable_charges": [0, -1], "further_charges_may_be_stable": true, "transition_levels": [{"charges": "0/-1", "above_valence_band_eV": 0.99, "below_conduction_band_eV": 4.01, "kind": "hole localised at the defect"}], "formation_energy_with_fermi_level_at_valence_band_top_eV": {"0": 1.62, "-1": 2.62}, "formation_energy_with_fermi_level_in_mid_gap_eV": 0.11, "growth_for_these_energies": {"chemical_potentials_from_elements_at_0_K_eV": {"Li": -1.82, "Be": -1.97}, "in_equilibrium_with": ["elemental C", "solid Be₃N₂ from the Materials Project", "solid Li₂CN₂ from the Materials Project"]}, "unpaired_electrons": {"0": 1, "-1": 0}}, "structure": {"cell": {"a": 2.97, "c": 8.571}, "sites": [["Be", "2a", 0, 0, 0], ["C", "2c", 0, 0.5, 0.25], ["N", "4f", 0, 0.5, 0.1076]], "relaxed_in": "r²SCAN", "starting_structure": "a calculated one from the Alexandria database"}, "ground_state": {"method": "r²SCAN", "program": "our DFT code", "energy_above_hull_meV_per_atom": 57, "magnetic_order": "none"}, "notes_on_the_results": {"notes": ["Aligned by the mean electrostatic potential, HSE06's valence-band top lies 0.53 eV below r²SCAN's, and its conduction-band bottom 0.35 eV above r²SCAN's, whose gap is 4.12 eV with the supercell's settings. Unless it is said below, a deep level stays put while those edges move, so its depth changes by that edge's shift.", "At the level (0/−1) the hole is localised on and around one N (one with 2 Be and 1 C neighbours). Its energy is taken from the orbital that it empties, in the distorted cell with that orbital filled, since r²SCAN would spread it out, and moves with the valence-band top from r²SCAN to HSE06. In our tests holes that spread this far over their neighbours came out 0.2 to 0.3 eV too deep in a cell of the usual size. It isn't known whether the defect can turn positive, since no starting structure put a second hole into the first one's distortion.", "At a charge of −1, it has 4 N at 2.04 Å, where Be had 4 N at 1.75 Å. At a charge of 0 the defect has the localised hole. 29% of its orbital is on one N, with 42% in all on three more N nearby. The first N's bond to C, of 1.23 Å, lengthens by 0.02 Å, and its 2 bonds to Be, of 1.70 Å, lengthen by 0.05 Å.", "By these energies the crystal can't form from N₂ at 1000 K and 1 bar (−1.03 eV for N), so the growth that needs the least of that gas is taken, whether or not it is the best.", "The following capture's numbers are only for information, and aren't settled, since the carrier is loosely trapped, and in GaN such a one's emission came out 0.8 eV too low. At a charge of 0 the defect can capture an electron from the conduction-band bottom, which frees 4.01 eV. The atoms then move, by 0.9 amu^½ Å in mass-weighted distance, and give 0.50 eV to phonons, so the emission peaks at 3.51 eV. Of that relaxation, 0.22 eV is the correction for the cell's size, mostly for the ions' polarisation beyond it. The motion and its forces are only those within the cell. By the forces that set off that motion, the phonons' mean energy is 113 meV, and so the Huang–Rhys factor is 4.4. That makes the band 0.56 eV wide at half its height in the cold, and 0.57 eV at 300 K. The two states' parabolas cross 6.2 eV up, which is the classical barrier to capture without light. Any error in HSE06's gap passes into these energies.", "With the Fermi level less than 2.39 eV below the conduction-band bottom its energy is below zero, so it would form until it had pushed the Fermi level back.", "Only the nearest neighbours are listed, so longer bonds may be left out. HSE06 often makes so wide a gap too narrow, by a few tenths of an eV or, in the widest, by over 2 eV, so levels may lie further from one edge or both than is given, and one just inside the true gap may be missed. The edges' error also passes into the formation energies of charged states, and of those with a shallow or localised carrier.", "The remaining notes are on the crystal's structure and ground state.", "The crystal lies 57 meV per atom above another structure of this formula, one from our own calculations in space group Cmc2_1."]}, "run_times": {"this_property": ["Our DFT code, r²SCAN single point (4 atoms, 243 k-points): 4 s on 4 vCPUs (AMD EPYC).", "Our DFT code, HSE06 single point with band energies (4 atoms, 147 k-points, bands at 4 k-points): 41 s on 16 vCPUs (AMD EPYC).", "Our DFT code, r²SCAN single point with band energies (4 atoms, 512 k-points, bands at 4 k-points): 4 s on 4 vCPUs (AMD EPYC).", "Our DFT code, r²SCAN DFPT Γ-point phonons, permittivity and Born charges with their ground state (4 atoms, 243 k-points, further k-points of its own for the field's response): 11 s on 4 vCPUs (AMD EPYC).", "pydefect, finite-size charge corrections, 10 runs: 2 to 8 s each on 4 vCPUs, summing to 54 s.", "Its runs, timed or not, include those on the perfect crystal, and any on an element, but not those behind its hull of competing phases."]}}